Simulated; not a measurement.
{"formula": "Y7Fe2Te2", "space_group": "Imm2", "property": "magnetic moments under pressure", "method": {"name": "r²SCAN, from cells of slightly less and more volume with the shape and atoms relaxed, at 0 K", "program": "dft", "known_error": "In our tests of r²SCAN on three strongly magnetic metals, the net moment's fall with pressure was within 12% of the measured one in two of them, but three times too small in YFe₂, and in 29 crystals whose d ln m/d ln V was 1 or more, another meta-GGA found no magnetic order in half, and typically differed by a factor of two in the rest."}, "notes": ["The values leave out spin–orbit coupling.", "The remaining notes are on the crystal's structure and ground state.", "r²SCAN can give a metal moments that are too large, or that the real one lacks, and can choose the wrong order."], "caution": "The crystal's structure or ground state is in some doubt; see the notes after the results.", "values": {"log_moment_slope_with_log_volume": 0.82, "hydrostatic_bulk_modulus_GPa": 56.9}, "structure": {"cell": {"a": 4.012, "b": 15.768, "c": 9.49}, "sites": [["Y", "2a", 0, 0, 0], ["Y", "4d", 0, 0.1315, 0.4084], ["Y", "4d", 0, 0.3129, 0.6214], ["Y", "4d", 0, 0.3544, 0.2545], ["Fe", "4d", 0, 0.2359, 0.9252], ["Te", "2a", 0, 0, 0.6598], ["Te", "2b", 0, 0.5, 0.7571]], "relaxed_in": "r²SCAN", "starting_structure": "a calculated one from the Alexandria database"}, "ground_state": {"method": "r²SCAN", "program": "dft", "energy_above_hull_meV_per_atom": 54, "magnetic_order": "antiferromagnetic", "kind_of_order_is_decided_in_this_method": false}, "notes_on_the_results": {"notes": ["With 2% less and more volume (steps of 0.02 in ln V), and the shape and atoms relaxed, in the same magnetic order, the pressure changes by +1.18 and −1.10 GPa, which is a bulk modulus of 56.9 GPa. Each 1% of volume changes a by 0.34%, b by 0.31% and c by 0.35%.", "The integral of the spin density's size, which is 0.82 μB per atom, changes by −1.68% when squeezed and by +1.60% when stretched, so d ln m/d ln V is 0.82.", "The remaining notes are on the crystal's structure and ground state.", "The magnetic order is undecided, since the lowest states are too close to rank with confidence.", "Against the structure on which the magnetic orders were first compared, the lowest one's relaxation strains the crystal by up to 1.7% and shifts atoms by up to 0.05 Å."]}, "run_times": {"this_property": ["r²SCAN relaxation in a fixed cell, 6 runs (22 atoms, 144 k-points, spin-polarised): from 3.6 min to 9.4 min (both of those: 3 steps) on 16 vCPUs, summing to 43 min."]}}